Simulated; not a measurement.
{"step": "Si–H + H on an anion → bare Si + H₂, in a cell of charge +1", "site": "a dangling bond on Si, backed by two N and one O", "place": "3.4 Å into the amorphous Si₂N₂O from interface 2, Si(001) under Si₂N₂O", "stack": "Si₂N₂O on Si(001)", "series": ["the step X–H + H on an anion → bare X + H₂, in a cell of charge +1 (X is the site's own atom), at the dangling bonds in a stack of Si₂N₂O on Si(001)"], "model": "The clean cell has 244 atoms and is 11.5 × 11.5 Å in the plane. It repeats 18 Å of Si and 10 Å of amorphous Si₂N₂O, with no vacuum. In the plane the Si has r²SCAN's lattice constant (a = 5.444 Å). The film is one small, fully bonded network of about 2.9 g/cm³, which stands in for the glass. The channel's atoms with one, two and three bonds to O or N number 2, 6 and 1 at interface 1, and 2, 6 and 1 at interface 2. The cell is one of 48 networks that were annealed by switching bonds under a model of springs, with eight H atoms on chosen sorts of site. The learned potential PET-MAD relaxed the lowest, and r²SCAN chose among eight for a low energy, a clean gap, a small field in the channel and a usual density. The first choice broke bonds as it aged, and this is a later one. The cell was aged until 47 anneals and pushes with PET-MAD proposed nothing that r²SCAN put 0.01 eV lower. r²SCAN then relaxed its atoms and its period. A real interface has many local structures, and this is only one.", "method": "Plane-wave PAW DFT in our DFT code, with waves that fade out about a cutoff of 510 eV and end at 561, the one k-point (¼, ¼, ¼) and 0.01 eV of Gaussian smearing. A model of springs sketched routes for this step, with its possible partners and the sides from which they meet. PET-MAD and another learned potential followed those, and proposed 5 routes. The meta-GGA r²SCAN took a single point at each one's top, and relaxed the ends of each, with all atoms free in a fixed lattice. It ran a climbing-image nudged elastic band of five inner images on 1 of them. The screened hybrid HSE06 then relaxed that route's ends and band again. The values in the double range-separated hybrid HISS are single points on HSE06's structures. A charge's periodic images are removed by this study's own solution of Komsa and Pasquarello's model for layered dielectrics. A band edge is the bulk's in the same functional, lined up by the potential in its layer. Every functional's start, top and end were solved with a search for lower electronic states. This is one step at one site of one model, and another mechanism can be lower. The energies have no vibrations, tunnelling or temperature.", "known_errors": "Against 10 measured activation energies of H₂'s reaction with dangling bonds and of the H's loss, with zero-point terms, HSE06 was 0.35 eV off on average (16% of their size). That missed our marks, but beat predicting no change between like cases. The others' mean misses were: HISS 0.36 eV (17%), r²SCAN 0.39 eV (18%). At the Si and Ge of a channel, its barriers counted from H₂ in the gas were on average 0.33 eV too low (21%), and its energies to free an H atom 0.48 eV too high (18%). Some of the measured barriers count from H₂ dissolved in the oxide, which could move that first error by 0.1 eV (6%) either way. Those are all in Si, SiGe, SiC or SiO₂, and no other material's, passivant's or step's energy was checked. In 162 cases drawn at random, a wider search from another seed found a top over 0.1 eV lower in r²SCAN for 11, by up to 1.05 eV (65% of its barrier). In 124 cases, VASP's r²SCAN barrier on the same structures differed by 0.01 eV on average (0.9%). A site alone was relaxed once from the clean stack's structure, with no search for lower forms. ", "notes": ["In HSE06 and r²SCAN the step between the relaxed ends differs from its name, as N162–Si175 also forms.", "In r²SCAN another route's start, with the reactants placed otherwise, lies 1.25 eV under this one's, so the barrier from there is that much higher."], "conventions": "The reaction energy is the end's less the start's. Each is this route's own local minimum, with the reactants or the products side by side, and their lowest form can lie well under it. Atoms keep their numbers in the clean stack, but for added ones and the site's own H, which follow those, and z runs across the layers. Each near atom is given in one periodic image, so a bond may cross the cell's edge. An IAO charge is an atom's charge in our DFT code's intrinsic atomic orbitals. This thin cell's gap is wider than the bulk's, so it can hold a carrier on atoms that it would leave in a thick layer.", "bonds_in_HSE06": {"broken": ["Si175–H245", "O243–H246"], "formed": ["N162–Si175", "H245–H246"]}, "barrier_eV": {"HSE06": 0.46, "HISS": 0.64, "r²SCAN": 0.4}, "reverse_barrier_eV": {"HSE06": 0.74, "HISS": 0.93, "r²SCAN": 0.73}, "reaction_energy_eV": {"HSE06": -0.27, "HISS": -0.29, "r²SCAN": -0.33}, "eV over the neutral dangling bond alone, H₂ in the gas and a hole at the valence edge of Si": {"start": {"HSE06": -0.74, "HISS": -1.01, "r²SCAN": -0.29}, "top": {"HSE06": -0.27, "HISS": -0.37, "r²SCAN": 0.1}, "end": {"HSE06": -1.01, "HISS": -1.3, "r²SCAN": -0.63}}, "agreement_of_the_functionals": {"spread_of_the_barrier": "0.24 eV, or 52% of HSE06's barrier", "all_give_the_reaction_energy_one_sign": true}, "paths": {"HSE06": {"distance_along_it_angstrom": [0.0, 0.71, 1.87, 2.68, 2.9, 4.21, 5.05], "uncorrected_energy_eV": [0.0, 0.15, 0.46, -0.01, -0.04, -0.15, -0.28], "lengths_angstrom": {"N162–Si175": [2.81, 2.75, 2.14, 1.9, 1.9, 1.86, 1.85], "Si175–H245": [1.43, 1.44, 1.58, 1.97, 1.99, 2.59, 2.96], "O243–H246": [0.99, 0.98, 1.26, 2.01, 2.09, 2.0, 2.11], "H245–H246": [2.12, 1.57, 0.9, 0.75, 0.75, 0.74, 0.73]}}, "r²SCAN": {"distance_along_it_angstrom": [0.0, 0.98, 1.83, 2.47, 3.1, 3.89, 4.62], "uncorrected_energy_eV": [0.0, 0.19, 0.39, 0.04, -0.07, -0.23, -0.34], "lengths_angstrom": {"N162–Si175": [2.83, 2.73, 2.18, 1.92, 1.89, 1.86, 1.86], "Si175–H245": [1.43, 1.45, 1.57, 1.91, 2.22, 2.65, 2.93], "O243–H246": [1.0, 1.0, 1.26, 1.86, 2.01, 2.01, 2.11], "H245–H246": [2.08, 1.33, 0.9, 0.75, 0.74, 0.74, 0.73]}}}, "hydrogen's_vibrations_in_r²SCAN": {"moving_atoms_with_all_others_held": ["H245", "H246"], "harmonic_modes_per_cm": {"start": [663, 717, 997, 1152, 2561, 3072], "top": [384, 791, 859, 1232, 1507, 2522], "end": [316, 376, 443, 627, 790, 4557]}, "note": "The top's unstable mode needs atoms that are held here, so it isn't among these, and the top's zero-point term keeps a mode too many.", "zero_point_energy_to_add_eV": {"barrier": {"H": -0.116, "D": -0.082}, "reverse_barrier": {"H": 0.011, "D": 0.008}, "reaction_energy": {"H": -0.127, "D": -0.09}}}, "rates": {"about": "Estimates as (kT/h) exp(−barrier/kT), with any zero-point term above, and with no entropy or tunnelling. They are for atoms that already lie as at that end, so the supply of a reactant isn't in them. A barrier under 0.15 eV has none, nor has a path with no top between its ends, or an end that is held or that lies over a dip. The isotope ratio is from the harmonic partition functions of the modes above. An error of 0.1 eV is a factor of 18 at 125 °C, and of 6 at 400 °C.", "forward at 125 °C": {"log10_per_second": {"HSE06": 8.6, "HISS": 6.3, "r²SCAN": 9.3}, "spread_in_decades": 3.0, "rate_over_that_with_D_for_every_moving_H": 2.5}, "forward at 400 °C": {"log10_per_second": {"HSE06": 10.6, "HISS": 9.2, "r²SCAN": 11.0}, "spread_in_decades": 1.8, "rate_over_that_with_D_for_every_moving_H": 1.6}, "reverse at 125 °C": {"log10_per_second": {"HSE06": 3.4, "HISS": 1.0, "r²SCAN": 3.5}, "spread_in_decades": 2.5, "rate_over_that_with_D_for_every_moving_H": 1.3}, "reverse at 400 °C": {"log10_per_second": {"HSE06": 7.5, "HISS": 6.1, "r²SCAN": 7.6}, "spread_in_decades": 1.5, "rate_over_that_with_D_for_every_moving_H": 1.3}}, "electrons_in_HSE06": {"gap of Si, eV": 1.13, "start": {"iao_charges": {"H245": -0.2, "H246": 0.42, "Si175": 1.4, "O243": -0.72}}, "top": {"iao_charges": {"H245": -0.21, "H246": 0.31, "Si175": 1.5, "O243": -0.8}}, "end": {"iao_charges": {"H245": -0.04, "H246": 0.04, "Si175": 1.6, "O243": -0.89}}}, "ends_in_HSE06": {"start": [{"atom": "H245", "bonds_angstrom": {"Si175": 1.432}}, {"atom": "H246", "bonds_angstrom": {"O243": 0.99}}, {"atom": "Si175", "bonds_angstrom": {"H245": 1.432, "O232": 1.668, "N151": 1.701, "N160": 1.746}, "bond_angles_degrees": [96.4, 105.5, 107.4, 109.5, 118.3, 118.8]}, {"atom": "O243", "bonds_angstrom": {"H246": 0.99, "Si214": 1.697, "Si193": 1.786}, "bond_angles_degrees": [109.6, 113.0, 136.7]}], "end": [{"atom": "H245", "bonds_angstrom": {"H246": 0.733}}, {"atom": "H246", "bonds_angstrom": {"H245": 0.733}}, {"atom": "Si175", "bonds_angstrom": {"N151": 1.648, "O232": 1.66, "N160": 1.724, "N162": 1.849}, "bond_angles_degrees": [86.2, 91.7, 113.4, 115.9, 121.5, 121.7]}, {"atom": "O243", "bonds_angstrom": {"Si214": 1.591, "Si193": 1.618}, "bond_angles_degrees": [142.6]}]}, "near_atoms_in_HSE06_angstrom": {"start": {"H246": [0.14, 1.36, 0.78], "H245": [0.36, -0.41, -0.38], "O243": [-0.7, 1.25, 0.27], "Si193": [-0.5, 1.63, -1.47], "Si175": [0.83, -1.74, -0.64], "O222": [-0.25, 0.38, -2.43], "Si214": [-1.99, 0.97, 1.33], "O232": [2.05, -1.73, 0.49], "O242": [-2.42, -0.55, 0.93], "N160": [-0.48, -2.87, -0.43], "N126": [0.85, 2.64, -1.27], "O229": [0.98, 1.5, 2.4], "Si186": [1.09, -0.29, -2.99], "N151": [1.24, -1.81, -2.29], "O228": [2.26, 0.66, -2.5], "N154": [-1.64, 0.94, 2.98], "N148": [-2.13, 1.91, -2.02], "Si218": [1.63, 2.96, 1.9], "N139": [0.31, 3.72, 1.08], "N164": [2.79, 2.59, 0.7], "N132": [-3.1, 2.23, 1.02], "Si198": [2.18, -3.1, 1.38], "H172": [3.86, -0.63, -0.13], "Si192": [0.17, -4.1, 0.58], "N171": [4.06, 0.31, -0.44], "N162": [1.87, -4.23, 0.11], "Si187": [4.08, 1.49, 0.8]}, "top, those over 0.1 Å from the start": {"H246": [0.0, 0.0, 0.0], "H245": [0.61, -0.53, -0.39], "O243": [-0.72, 1.02, 0.15], "Si175": [1.01, -2.04, -0.63], "O232": [2.07, -1.66, 0.62], "O242": [-2.5, -0.57, 1.02], "O229": [1.08, 1.48, 2.52], "H172": [4.02, -0.61, -0.15], "N162": [1.76, -3.96, -0.07]}, "end, those over 0.1 Å from the start": {"H246": [1.22, 0.47, 0.33], "H245": [1.73, 0.48, -0.2], "O243": [-0.77, 1.15, 0.23], "Si193": [-0.5, 1.53, -1.32], "Si175": [1.11, -2.36, -0.75], "O222": [-0.18, 0.18, -2.15], "O232": [1.93, -1.66, 0.52], "O242": [-2.52, -0.58, 1.03], "O229": [1.06, 1.53, 2.53], "N151": [1.37, -1.9, -2.31], "Si198": [2.11, -3.01, 1.45], "H172": [4.12, -0.61, -0.17], "Si192": [0.01, -4.04, 0.65], "N162": [1.73, -3.97, -0.1]}}, "run_times": ["r²SCAN relaxation in our DFT code (244 atoms): 43 s on 16 vCPUs (AMD EPYC).", "r²SCAN single point with a search for lower states in our DFT code, 5 runs (243 to 245 atoms): 87 to 419 s each on 16 vCPUs (AMD EPYC, Intel Xeon).", "sketches of the reaction's routes from a model of springs: 3 s on 2 vCPUs (AMD EPYC).", "searches for saddles and their ends with a learned potential, and not DFT (245 atoms): 102 s on one shared H100.", "r²SCAN single point in our DFT code, 5 runs (245 atoms): 27 to 77 s each on 16 vCPUs (AMD EPYC, Intel Xeon, Intel Xeon 6975P-C).", "r²SCAN relaxation of a reaction's end in our DFT code, 11 runs (243 to 245 atoms): 56 to 370 s each on 16 vCPUs (AMD EPYC, Intel Xeon).", "search of the reaction's routes with the learned potential PET-MAD (245 atoms): 1,265 s on 16 vCPUs (AMD EPYC).", "r²SCAN elastic band in our DFT code (245 atoms): 1,237 s on 16 vCPUs (Intel Xeon).", "HSE06 relaxation in our DFT code (244 atoms): 251 s on 16 vCPUs (AMD EPYC).", "HSE06 single point with a search for lower states in our DFT code (244 atoms): 364 s on 32 vCPUs (AMD EPYC).", "HSE06 relaxation of a reaction's end in our DFT code, 2 runs (245 atoms): 441 to 710 s each on 16 vCPUs (AMD EPYC, Intel Xeon).", "HSE06 elastic band in our DFT code (245 atoms): 3,994 s on 32 vCPUs (Intel Xeon).", "HSE06 single point with a search for lower states in our DFT code, 4 runs (243 to 245 atoms): 29 to 32 s each on one H100.", "HSE06 relaxation of a reaction's end in our DFT code (243 atoms): 22 s on one H100.", "HISS single point with a search for lower states in our DFT code, 4 runs (243 to 245 atoms): 43 to 49 s each on one H100.", "HISS single point with a search for lower states in our DFT code (244 atoms): 365 s on 32 vCPUs (AMD EPYC).", "r²SCAN displacements of hydrogen in our DFT code, 3 runs (245 atoms): 335 to 569 s each on 16 vCPUs (AMD EPYC, Intel Xeon)."]}